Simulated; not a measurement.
{"formula": "Li2SnS3", "space_group": "C2/c", "property": "infrared spectrum", "method": {"name": "r²SCAN, from the harmonic vibrations at Γ and the Born charges", "program": "dft", "known_error": "In our tests of r²SCAN on 200 measured infrared and Raman lines of 41 crystals, half of the frequencies were within 1.6% and nine in ten within 7%, soft ones worst, but no intensity was compared with a measurement."}, "notes": ["By symmetry, the optical modes are 15Ag + 18Bg, seen in Raman spectra alone; and 17Au + 19Bu, seen in infrared spectra alone.", "Only a few kinds of bond are examined in naming a mode's motion, so it may also stretch others.", "The lines are at their harmonic, transverse frequencies. Stability away from Γ wasn't calculated. Intensities are areas, averaged over directions and for a mole of the formula as it's written. A relative one has the largest as 100, and is null where symmetry forbids the line. Brackets give the direction of the field that is absorbed. Only the main shares of the kinetic energy are given.", "The values leave out spin–orbit coupling.", "The remaining notes are on the crystal's structure and ground state.", "The crystal lies 8 meV per atom above another structure of this formula, one built by analogy with a form of Li₂SnSe₃, in space group Cc.", "A real form can lie above another if it is made at high pressure or temperature. DFT can also misrank two forms, as r²SCAN puts rutile above anatase, and hcp Co above bcc.", "The gap in r²SCAN is typically 20 to 30% too narrow, by our tests."], "caution": "Some of these results are doubtful; see the notes after them.", "values": {"infrared_active_lines": 36, "strongest_line_cm-1": 240, "its_intensity_km_per_mol": 373, "total_intensity_km_per_mol": 3475, "highest_polar_longitudinal_frequency_cm-1": 384, "lines": [{"frequency_cm-1": 49, "symmetry": "Bg", "relative_intensity": null, "raman_active": true, "kinetic_energy": "Sn 59%, S 39%"}, {"frequency_cm-1": 51, "symmetry": "Ag", "relative_intensity": null, "raman_active": true, "kinetic_energy": "Sn 61%, S 37%"}, {"frequency_cm-1": 89, "symmetry": "Bg", "relative_intensity": null, "raman_active": true, "kinetic_energy": "Sn 65%, S 34%"}, {"frequency_cm-1": 92, "symmetry": "Bu (⊥ b)", "relative_intensity": 0, "raman_active": false, "kinetic_energy": "Sn 88%"}, {"frequency_cm-1": 92, "symmetry": "Bg", "relative_intensity": null, "raman_active": true, "kinetic_energy": "Sn 89%"}, {"frequency_cm-1": 121, "symmetry": "Bu (⊥ b)", "relative_intensity": 7, "raman_active": false, "kinetic_energy": "S 66%, Li 19%, Sn 15%"}, {"frequency_cm-1": 124, "symmetry": "Ag", "relative_intensity": null, "raman_active": true, "kinetic_energy": "S 67%, Sn 21%"}, {"frequency_cm-1": 125, "symmetry": "Au (∥ b)", "relative_intensity": 0, "raman_active": false, "kinetic_energy": "S 73%"}, {"frequency_cm-1": 128, "symmetry": "Bg", "relative_intensity": null, "raman_active": true, "kinetic_energy": "S 56%, Sn 31%"}, {"frequency_cm-1": 132, "symmetry": "Bu (⊥ b)", "relative_intensity": 12, "raman_active": false, "kinetic_energy": "S 44%, Sn 31%, Li 25%"}, {"frequency_cm-1": 138, "symmetry": "Au (∥ b)", "relative_intensity": 0, "raman_active": false, "kinetic_energy": "Sn 59%, Li 26%"}, {"frequency_cm-1": 143, "symmetry": "Ag", "relative_intensity": null, "raman_active": true, "kinetic_energy": "Sn 57%, S 32%"}, {"frequency_cm-1": 144, "symmetry": "Bu (⊥ b)", "relative_intensity": 7, "raman_active": false, "kinetic_energy": "Li 83%", "motion": "stretches Li–S"}, {"frequency_cm-1": 144, "symmetry": "Bg", "relative_intensity": null, "raman_active": true, "kinetic_energy": "S 60%, Sn 31%"}, {"frequency_cm-1": 147, "symmetry": "Au (∥ b)", "relative_intensity": 83, "raman_active": false, "kinetic_energy": "Li 80%, S 18%", "motion": "stretches Li–S"}, {"frequency_cm-1": 149, "symmetry": "Bu (⊥ b)", "relative_intensity": 56, "raman_active": false, "kinetic_energy": "S 54%, Sn 29%, Li 17%"}, {"frequency_cm-1": 150, "symmetry": "Au (∥ b)", "relative_intensity": 23, "raman_active": false, "kinetic_energy": "S 51%, Sn 29%, Li 20%"}, {"frequency_cm-1": 150, "symmetry": "Bu (⊥ b)", "relative_intensity": 1, "raman_active": false, "kinetic_energy": "S 49%, Sn 27%, Li 24%"}, {"frequency_cm-1": 151, "symmetry": "Bg", "relative_intensity": null, "raman_active": true, "kinetic_energy": "S 53%, Sn 31%, Li 15%"}, {"frequency_cm-1": 155, "symmetry": "Bg", "relative_intensity": null, "raman_active": true, "kinetic_energy": "S 77%"}, {"frequency_cm-1": 156, "symmetry": "Ag", "relative_intensity": null, "raman_active": true, "kinetic_energy": "S 65%, Sn 21%"}, {"frequency_cm-1": 168, "symmetry": "Bu (⊥ b)", "relative_intensity": 62, "raman_active": false, "kinetic_energy": "Li 90%", "motion": "stretches Li–S"}, {"frequency_cm-1": 170, "symmetry": "Au (∥ b)", "relative_intensity": 55, "raman_active": false, "kinetic_energy": "Li 67%, S 33%", "motion": "stretches Li–S"}, {"frequency_cm-1": 174, "symmetry": "Bu (⊥ b)", "relative_intensity": 61, "raman_active": false, "kinetic_energy": "Li 68%, S 18%", "motion": "stretches Li–S"}, {"frequency_cm-1": 176, "symmetry": "Au (∥ b)", "relative_intensity": 13, "raman_active": false, "kinetic_energy": "Li 53%, S 37%", "motion": "stretches Li–S"}, {"frequency_cm-1": 180, "symmetry": "Bg", "relative_intensity": null, "raman_active": true, "kinetic_energy": "Li 86%", "motion": "stretches Li–S"}, {"frequency_cm-1": 181, "symmetry": "Ag", "relative_intensity": null, "raman_active": true, "kinetic_energy": "S 66%, Li 33%"}, {"frequency_cm-1": 187, "symmetry": "Bg", "relative_intensity": null, "raman_active": true, "kinetic_energy": "Li 74%, S 20%", "motion": "stretches Li–S"}, {"frequency_cm-1": 194, "symmetry": "Ag", "relative_intensity": null, "raman_active": true, "kinetic_energy": "Li 60%, S 34%", "motion": "stretches Li–S"}, {"frequency_cm-1": 200, "symmetry": "Bu (⊥ b)", "relative_intensity": 24, "raman_active": false, "kinetic_energy": "S 65%, Li 33%", "motion": "stretches Li–S"}, {"frequency_cm-1": 206, "symmetry": "Bu (⊥ b)", "relative_intensity": 68, "raman_active": false, "kinetic_energy": "S 62%, Li 32%"}, {"frequency_cm-1": 208, "symmetry": "Ag", "relative_intensity": null, "raman_active": true, "kinetic_energy": "S 83%", "motion": "stretches Sn–S and Li–S"}, {"frequency_cm-1": 210, "symmetry": "Au (∥ b)", "relative_intensity": 12, "raman_active": false, "kinetic_energy": "S 83%, Li 15%"}, {"frequency_cm-1": 212, "symmetry": "Bg", "relative_intensity": null, "raman_active": true, "kinetic_energy": "S 94%", "motion": "stretches Sn–S"}, {"frequency_cm-1": 213, "symmetry": "Au (∥ b)", "relative_intensity": 0, "raman_active": false, "kinetic_energy": "S 63%, Li 36%", "motion": "stretches Li–S"}, {"frequency_cm-1": 214, "symmetry": "Bu (⊥ b)", "relative_intensity": 90, "raman_active": false, "kinetic_energy": "Li 63%, S 31%", "motion": "stretches Li–S"}, {"frequency_cm-1": 227, "symmetry": "Au (∥ b)", "relative_intensity": 91, "raman_active": false, "kinetic_energy": "Li 70%, S 25%", "motion": "stretches Li–S"}, {"frequency_cm-1": 228, "symmetry": "Ag", "relative_intensity": null, "raman_active": true, "kinetic_energy": "Li 54%, S 44%", "motion": "stretches Li–S"}, {"frequency_cm-1": 230, "symmetry": "Bu (⊥ b)", "relative_intensity": 75, "raman_active": false, "kinetic_energy": "S 55%, Li 39%"}, {"frequency_cm-1": 230, "symmetry": "Au (∥ b)", "relative_intensity": 1, "raman_active": false, "kinetic_energy": "Li 67%, S 30%", "motion": "stretches Li–S"}, {"frequency_cm-1": 231, "symmetry": "Bg", "relative_intensity": null, "raman_active": true, "kinetic_energy": "S 51%, Li 46%", "motion": "stretches Li–S"}, {"frequency_cm-1": 239, "symmetry": "Ag", "relative_intensity": null, "raman_active": true, "kinetic_energy": "Li 58%, S 42%", "motion": "stretches Li–S"}, {"frequency_cm-1": 240, "symmetry": "Bu (⊥ b)", "relative_intensity": 100, "raman_active": false, "kinetic_energy": "Li 72%, S 23%", "motion": "stretches Li–S"}, {"frequency_cm-1": 242, "symmetry": "Bg", "relative_intensity": null, "raman_active": true, "kinetic_energy": "Li 64%, S 32%", "motion": "stretches Li–S"}, {"frequency_cm-1": 246, "symmetry": "Au (∥ b)", "relative_intensity": 28, "raman_active": false, "kinetic_energy": "S 70%, Li 18%", "motion": "stretches Sn–S and Li–S"}, {"frequency_cm-1": 247, "symmetry": "Bg", "relative_intensity": null, "raman_active": true, "kinetic_energy": "S 56%, Li 33%"}, {"frequency_cm-1": 252, "symmetry": "Bu (⊥ b)", "relative_intensity": 15, "raman_active": false, "kinetic_energy": "S 53%, Li 37%", "motion": "stretches Li–S"}, {"frequency_cm-1": 252, "symmetry": "Ag", "relative_intensity": null, "raman_active": true, "kinetic_energy": "S 71%, Li 15%", "motion": "stretches Sn–S"}, {"frequency_cm-1": 261, "symmetry": "Bg", "relative_intensity": null, "raman_active": true, "kinetic_energy": "Li 70%, S 27%", "motion": "stretches Li–S"}, {"frequency_cm-1": 264, "symmetry": "Au (∥ b)", "relative_intensity": 10, "raman_active": false, "kinetic_energy": "Li 56%, S 42%", "motion": "stretches Li–S"}, {"frequency_cm-1": 265, "symmetry": "Bu (⊥ b)", "relative_intensity": 15, "raman_active": false, "kinetic_energy": "S 71%, Li 25%", "motion": "stretches Sn–S and Li–S"}, {"frequency_cm-1": 265, "symmetry": "Ag", "relative_intensity": null, "raman_active": true, "kinetic_energy": "Li 82%, S 17%", "motion": "stretches Li–S"}, {"frequency_cm-1": 268, "symmetry": "Bg", "relative_intensity": null, "raman_active": true, "kinetic_energy": "S 75%, Li 19%", "motion": "stretches Sn–S and Li–S"}, {"frequency_cm-1": 282, "symmetry": "Bu (⊥ b)", "relative_intensity": 3, "raman_active": false, "kinetic_energy": "S 61%, Li 34%", "motion": "stretches Sn–S and Li–S"}, {"frequency_cm-1": 284, "symmetry": "Ag", "relative_intensity": null, "raman_active": true, "kinetic_energy": "S 56%, Li 43%"}, {"frequency_cm-1": 284, "symmetry": "Au (∥ b)", "relative_intensity": 0, "raman_active": false, "kinetic_energy": "S 71%, Li 29%"}, {"frequency_cm-1": 290, "symmetry": "Bg", "relative_intensity": null, "raman_active": true, "kinetic_energy": "S 61%, Li 36%"}, {"frequency_cm-1": 295, "symmetry": "Au (∥ b)", "relative_intensity": 0, "raman_active": false, "kinetic_energy": "S 97%", "motion": "stretches Sn–S"}, {"frequency_cm-1": 295, "symmetry": "Ag", "relative_intensity": null, "raman_active": true, "kinetic_energy": "S 97%", "motion": "stretches Sn–S"}, {"frequency_cm-1": 295, "symmetry": "Bu (⊥ b)", "relative_intensity": 8, "raman_active": false, "kinetic_energy": "Li 56%, S 41%", "motion": "stretches Li–S"}, {"frequency_cm-1": 300, "symmetry": "Au (∥ b)", "relative_intensity": 2, "raman_active": false, "kinetic_energy": "Li 51%, S 49%", "motion": "stretches Li–S"}, {"frequency_cm-1": 308, "symmetry": "Ag", "relative_intensity": null, "raman_active": true, "kinetic_energy": "S 99%", "motion": "stretches Sn–S"}, {"frequency_cm-1": 310, "symmetry": "Bg", "relative_intensity": null, "raman_active": true, "kinetic_energy": "S 87%", "motion": "stretches Sn–S"}, {"frequency_cm-1": 310, "symmetry": "Bu (⊥ b)", "relative_intensity": 3, "raman_active": false, "kinetic_energy": "S 78%", "motion": "stretches Sn–S"}, {"frequency_cm-1": 311, "symmetry": "Au (∥ b)", "relative_intensity": 0, "raman_active": false, "kinetic_energy": "S 88%", "motion": "stretches Sn–S"}, {"frequency_cm-1": 311, "symmetry": "Ag", "relative_intensity": null, "raman_active": true, "kinetic_energy": "S 90%", "motion": "stretches Sn–S"}, {"frequency_cm-1": 351, "symmetry": "Bu (⊥ b)", "relative_intensity": 4, "raman_active": false, "kinetic_energy": "Li 60%, Sn 22%, S 18%"}, {"frequency_cm-1": 355, "symmetry": "Bg", "relative_intensity": null, "raman_active": true, "kinetic_energy": "S 57%, Sn 28%", "motion": "stretches Sn–S"}, {"frequency_cm-1": 384, "symmetry": "Au (∥ b)", "relative_intensity": 0, "raman_active": false, "kinetic_energy": "Li 86%", "motion": "stretches Li–S"}]}, "structure": {"cell": {"a": 6.42, "b": 11.128, "c": 12.447, "beta": 99.88}, "sites": [["Li", "4c", 0.25, 0.25, 0], ["Li", "4e", 0, 0.5827, 0.25], ["Li", "8f", 0.2432, 0.0852, 0.5], ["Sn", "4e", 0, 0.2501, 0.25], ["Sn", "4e", 0, 0.9165, 0.25], ["S", "8f", 0.1119, 0.0828, 0.1306], ["S", "8f", 0.1346, 0.4079, 0.1287], ["S", "8f", 0.1351, 0.2424, 0.6305]], "relaxed_in": "r²SCAN", "starting_structure": "a measured one from the Crystallography Open Database"}, "ground_state": {"method": "r²SCAN", "program": "dft", "energy_above_hull_meV_per_atom": 8, "magnetic_order": "none"}, "notes_on_the_results": {"notes": ["The second strongest line, at 227 cm⁻¹, is 91% as strong as the strongest, so a small error could make them change places.", "The Born charges, as means over directions and each element's atoms, are 1.35 for Li, 4.01 for Sn and −2.24 for S. A line's dipole needn't follow from the mean Born charges, since their principal values run from 0.63 to 1.78 for Li, from 2.81 to 4.62 for Sn and from −2.84 to −1.66 for S."]}, "run_times": {"this_property": ["r²SCAN DFPT Γ-point phonons, permittivity and Born charges with their ground state (24 atoms, 40 k-points, further k-points of its own for the field's response): 80 s on 16 vCPUs (AMD EPYC)."]}}